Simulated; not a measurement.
{"formula": "Mg2Ir5AlB2", "space_group": "P4/mbm", "property": "Mössbauer parameters", "of": {"nucleus": "193Ir"}, "method": {"name": "r²SCAN", "program": "dft", "known_error": "These runs use's own PAW data, which differ from the ground state's."}, "notes": ["Spin–orbit coupling is left out, which can move the gradients at and beside Ir. In our tests it moved some heavy elements' by next to nothing, and Bi's in Bi₂Se₃ by over half."], "caution": "Some of these results are doubtful; see the notes after them.", "values": {"sites": {"Ir1": {"isomer_shift_mm_per_s": -0.15, "quadrupole_splitting_mm_per_s": -1.71, "Vzz_1e21_V_per_m2": -10.4, "asymmetry": 0.66, "Vzz_axis": "at right angles to c"}, "Ir2": {"isomer_shift_mm_per_s": -0.39, "quadrupole_splitting_mm_per_s": 1.14, "Vzz_1e21_V_per_m2": 7.26, "asymmetry": 0.33, "Vzz_axis": "at right angles to c"}}, "mean_isomer_shift_mm_per_s": -0.35}, "structure": {"cell": {"a": 9.387, "c": 2.919}, "sites": [["Mg", "4g", 0.1766, 0.6766, 0], ["Ir", "2c", 0, 0.5, 0.5], ["Ir", "8j", 0.0712, 0.2141, 0.5], ["Al", "2a", 0, 0, 0], ["B", "4g", 0.3741, 0.8741, 0]], "relaxed_in": "r²SCAN", "starting_structure": "a calculated one from the Materials Project"}, "ground_state": {"method": "r²SCAN", "program": "dft", "energy_above_hull_meV_per_atom": 0, "magnetic_order": "none"}, "notes_on_the_results": {"notes": ["The parameters are for atoms at rest. Velocities are for the γ ray of 73 keV. The splitting has the sign of eQVzz, for the ground level's tabulated quadrupole moment Q of +751 mb (Stone, IAEA, INDC(NDS)-0833, 2021). A site's number counts its element's sites in the structure's order.", "At Ir1, a coarser mesh of k-points changes the quadrupole splitting by 0.10 mm/s.", "At Ir2, a coarser mesh of k-points changes the quadrupole splitting by 0.17 mm/s.", "By Löwdin's projections in the DFT code, Ir1's d orbitals hold 8.06 electrons, and dxy + dx²−y² − (dxz + dyz)/2 − dz² is +0.31, with z along the axis of Vzz; Ir2's d orbitals hold 8.16 electrons, and dxy + dx²−y² − (dxz + dyz)/2 − dz² is −0.29, with z along the axis of Vzz. These counts move charge from anions to cations, so they compare only between sites with like neighbours, and to about 0.03 electron. A positive imbalance makes Vzz more positive, but uneven p orbitals, which aren't counted, often outweigh it.", "The isomer shift is against Ir metal, from the density at the nucleus by a straight line that is fitted to the measured shifts of 7 sites. So few sites make the known error itself unsure, and five of them are complex ions, which we calculated in salts of our own choice."]}, "run_times": {"this_property": ["r²SCAN single point with electric field gradients (20 atoms, 700 k-points): 2.3 min on 4 vCPUs (Intel Xeon).", "r²SCAN single point with electric field gradients on a coarser k-mesh as a check (20 atoms, 352 k-points): 47 s on 4 vCPUs (Intel Xeon).", "r²SCAN single point (20 atoms, 352 k-points): 14 s on 16 vCPUs (AMD EPYC).", "Together these used 16 vCPU-minutes."]}}